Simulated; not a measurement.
{"material": "A free film of monoclinic (P2₁/c) Hf0.5Zr0.5O2 with (001) faces, 7 layers of cations thick, at its crystal's own lattice, bare", "series": ["A free film of monoclinic (P2₁/c) Hf0.5Zr0.5O2 with (001) faces, at its crystal's own lattice, bare. What changes is the thickness.", "A free film of a compound in the phase monoclinic (P2₁/c) with (001) faces, 7 layers of cations thick, at its crystal's own lattice, bare. What changes is the compound.", "A free film of Hf0.5Zr0.5O2 with faces that come from the fluorite cube's {100}, 7 layers of cations thick, at its crystal's own lattice, bare. What changes is the phase and its face."], "method": "Plane-wave PAW DFT in VASP 6.6.1, with static nuclei and a 600 eV cutoff, on a neutral periodic film of Hf7Zr7O28 with 14 Å of vacuum and a dipole correction. It was cut from the crystal's r²SCAN+rVV10 structure (indexed on a cell of 5.109, 5.208 and 5.269 Å at 90.0°, 99.2° and 90.0°), with a face of 5.109 × 5.208 Å at 90.0°. Hf and Zr fill alternate planes, which cross the film. Energies are on a 2×2 k-mesh that is shifted off Γ. Levels are on a 2×2 one with Γ, which can miss a band's edge, and so are HSE06's energies, as differences from r²SCAN+rVV10's. One-shot HSE06 is HSE06's energy and levels on r²SCAN+rVV10's orbitals, without self-consistency. There is no vibrational energy, substrate or electrode. The learned potential PET-MAD, with an electrostatic term of ours, relaxed 324 arrangements of a face on 1 cut between the layers of cations, with the inside held, and then 10 whole films. It also relaxed 3 starts made from the forms that like films take at another thickness or strain, in a smaller cell or in a like compound, or from its own with Hf and Zr exchanged. With steps from PET-MAD, r²SCAN+rVV10 relaxed 1 structure. No larger cell was searched, and no other phase unless this film or a like one fell into it. Every atom was free, with no symmetry. The other functionals' values are single points on that structure and on its crystal's. By our own marks, a film keeps its phase if at most a twentieth of its middle layers' bonds break, as few are new, and as vectors they lie within 0.42 Å of the crystal's on average. A bond that moves by over 1.2 Å counts as broken.", "known_errors": ["r²SCAN+rVV10's bare surface energies, as means over Wulff shapes, against 17 measured on oxides, nearly all by calorimetry on powders: 28% off on average (our mark is 25%), and 7 are too large in size; the changes between them are 79% off (mark 50%), and 37 of 49 go the right way. This missed our marks. The measurements disagree too: monoclinic ZrO2 has 3.45 J/m² by its heat of solution (Radha et al., 2009), and 1.93 by that of adsorbing water (Drazin and Castro, 2015).", "r²SCAN+rVV10's shifts of the outer atoms, against 18 from diffraction on TiO2, Al2O3, MgO and ZnO: 64% off on average (our mark is 40%), and 12 are too large in size; 16 of 18 have the right sign. This missed our marks.", "The crystals' ionisation energies in HSE06, one-shot or self-consistent, against 9 from photoemission on oxides and GaN: 7% off on average (our mark is 10%), and 3 are too large in size; the changes between them are 71% off (mark 50%), and 24 of 27 go the right way. This missed our marks.", "A search with twice the effort, from another seed, found a lower form, by over 0.02 J/m², in 0 of 40 bare films that keep their phase. The largest gain was 0.00 J/m², or 0% of their mean surface energy.", "The records give the forms so found, but a film with no such start may have missed as much.", "In PBEsol, Quantum ESPRESSO's energies for each area differ from VASP's by 1.1% on average, in 82 of our bare films.", "On average over the 306 of our bare Hf0.5Zr0.5O2 films that had both, one-shot HSE06 differs from self-consistent HSE06 by 0.2% in the energy for each area, +0.05 eV (+0.6%) in the ionisation energy and +0.13 eV (+2.4%) in the gap."], "thickness_at_the_crystal's_density_nm": 1.82, "r²SCAN+rVV10_phase": "Of the 56 bonds that its middle has as cut, it has broken 0, and it has made 0 new. As vectors they lie 0.10 Å from the crystal's. The coordination there is 6.6. So it keeps its phase.", "energies": {"about": "The film's energy over that of its crystal, for the area of its two faces, so it's their mean.", "surface_energy_J_per_m2": {"r²SCAN+rVV10": 1.929, "r²SCAN": 1.673, "PBEsol": 1.624, "LDA": 1.914, "one-shot HSE06": 1.547, "HSE06": 1.544, "spread_as_percent_of_the_main_value": 20}, "the_compound's_usual_phase": "monoclinic (P2₁/c)", "the_film's_energy_over_that_phase's_crystal_meV_per_cation": {"r²SCAN+rVV10": 458.1, "r²SCAN": 397.1, "PBEsol": 385.3, "LDA": 454.2, "one-shot HSE06": 367.0, "HSE06": 366.4}, "its_own_crystal's_part_of_that_meV_per_cation": {"r²SCAN+rVV10": 0.4, "r²SCAN": 0.3, "PBEsol": 0.1, "LDA": 0.3, "one-shot HSE06": 0.1, "HSE06": 0.1}}, "r²SCAN+rVV10_stress": {"about": "The film's stress beyond its crystal's, as the mean of its two faces. It's positive where a face would shrink, and x is along the cell's first axis.", "surface_stress_N_per_m": {"xx": 2.99, "yy": 4.39, "xy": 0.15}}, "levels_eV": {"the_top's_vacuum_over_the_bottom's": {"r²SCAN+rVV10": 0.11, "r²SCAN": 0.11, "PBEsol": 0.1, "LDA": 0.09, "HSE06": 0.11}, "about_the_edges": "Against the vacuum beside each face. The film's own edges are its last filled and first empty levels, wherever in the film they lie. The crystal's edges are those of the bulk, placed by the mean potential at the middle layers' cations, so they leave out surface states and confinement.", "the_film's_own_edges": {"r²SCAN+rVV10": {"top": {"ionisation_energy": 7.31, "electron_affinity": 3.46}, "bottom": {"ionisation_energy": 7.2, "electron_affinity": 3.35}, "gap": 3.85}, "one-shot HSE06": {"top": {"ionisation_energy": 8.08, "electron_affinity": 3.01}, "bottom": {"ionisation_energy": 7.96, "electron_affinity": 2.9}, "gap": 5.06}, "HSE06": {"top": {"ionisation_energy": 8.02, "electron_affinity": 3.08}, "bottom": {"ionisation_energy": 7.91, "electron_affinity": 2.96}, "gap": 4.94}}, "the_crystal's_edges": {"r²SCAN+rVV10": {"top": {"ionisation_energy": 7.73, "electron_affinity": 3.41}, "bottom": {"ionisation_energy": 7.61, "electron_affinity": 3.29}, "gap": 4.32}, "one-shot HSE06": {"top": {"ionisation_energy": 8.47, "electron_affinity": 2.96}, "bottom": {"ionisation_energy": 8.35, "electron_affinity": 2.84}, "gap": 5.51}, "HSE06": {"top": {"ionisation_energy": 8.44, "electron_affinity": 3.03}, "bottom": {"ionisation_energy": 8.33, "electron_affinity": 2.92}, "gap": 5.41}}}, "r²SCAN+rVV10_structure": {"about": "Coordinations are Hoppe's effective ones, with their weighted bond lengths. An anion's charge is Bader's, with its hydrogens'. A face's anions are those down to 1.2 Å under its outer layer of cations.", "space_group_within_0.05_A": "P1", "its_cut_leaves_two_like_faces": true, "the_crystal": {"coordination": 6.7, "bond_A": 2.134, "bader_charge_e": 2.66, "anions": ["4 O on 3 cations at 2.09 Å, -1.31 e", "4 O on 4 cations at 2.20 Å, -1.36 e"]}, "layers_of_cations_from_the_top": {"coordination": [4.9, 6.4, 6.6, 6.6, 6.6, 6.3, 4.9], "bond_A": [2.061, 2.124, 2.131, 2.132, 2.13, 2.122, 2.061], "bader_charge_e": [2.6, 2.66, 2.66, 2.66, 2.66, 2.66, 2.59]}, "spacings_between_them_A": [2.644, 2.633, 2.624, 2.625, 2.635, 2.643], "their_changes_from_the_crystal's_percent": [1.6, 1.3, 0.9, 1.0, 1.3, 1.6], "each_face's_anions_and_any_foreign_ones_inside": {"top": ["2 O on 2 cations at 2.03 Å, -1.28 e", "1 O on 3 cations at 2.06 Å, -1.28 e", "1 O on 4 cations at 2.24 Å, -1.37 e"], "bottom": ["2 O on 2 cations at 2.03 Å, -1.28 e", "1 O on 3 cations at 2.05 Å, -1.28 e", "1 O on 4 cations at 2.25 Å, -1.37 e"]}, "cell_A": [[5.109, 0.0, 0.0], [0.0, 5.208, 0.0], [0.0, 0.0, 31.9]], "fractional_positions": {"O": "0.3001 0.7992 0.7799; 0.8512 0.3055 0.7692; 0.7814 0.8008 0.7284; 0.3846 0.2519 0.7152; 0.3126 0.7369 0.6993; 0.9331 0.1803 0.6832; 0.8414 0.6797 0.6473; 0.4699 0.2479 0.6291; 0.3808 0.7606 0.6185; 0.0173 0.3248 0.5998; 0.9202 0.8297 0.5658; 0.5539 0.2589 0.5455; 0.4612 0.7461 0.5368; 0.1011 0.1783 0.5172; 0.0031 0.6747 0.4838; 0.6370 0.2452 0.4632; 0.5448 0.7578 0.4543; 0.1828 0.3245 0.4354; 0.0887 0.8270 0.4008; 0.7168 0.2631 0.3815; 0.6289 0.7509 0.3706; 0.2603 0.1881 0.3539; 0.1744 0.6825 0.3166; 0.7823 0.2346 0.3009; 0.7161 0.7470 0.2844; 0.3186 0.2972 0.2727; 0.2602 0.8048 0.2306; 0.8026 0.2864 0.2201", "Zr": "0.5402 0.5487 0.7523; 0.6047 0.9584 0.6709; 0.6866 0.5457 0.5888; 0.7698 0.9603 0.5065; 0.8545 0.5446 0.4242; 0.9421 0.9585 0.3410; 0.0271 0.5344 0.2553", "Hf": "0.0776 0.0366 0.7433; 0.1646 0.4578 0.6590; 0.2509 0.0448 0.5760; 0.3350 0.4596 0.4937; 0.4188 0.0471 0.4115; 0.4982 0.4601 0.3294; 0.5624 0.0467 0.2494"}}, "run_times": ["a crystal's r²SCAN+rVV10 relaxation in VASP, with steps from PET-MAD, 2 runs (12 atoms): 255 to 263 s each on 16 vCPUs (AMD EPYC).", "a search of the faces with the learned potential PET-MAD, 2 runs (42 atoms): 174 to 327 s each on 16 vCPUs (Intel Xeon).", "a film's r²SCAN+rVV10 relaxation in VASP, with steps from PET-MAD (42 atoms): 582 s on 16 vCPUs (AMD EPYC).", "relaxations with the learned potential PET-MAD (42 atoms): 25 s on 8 vCPUs (AMD EPYC).", "a film's single points in VASP, in r²SCAN+rVV10, r²SCAN, PBEsol and the LDA, with Bader's charges by critic2 (42 atoms): 522 s on 16 vCPUs (AMD EPYC).", "a film's one-shot HSE06 single point in VASP, after one in r²SCAN+rVV10 (42 atoms): 396 s on 16 vCPUs (Intel Xeon).", "a film's HSE06 single point in VASP, after one in r²SCAN+rVV10 (42 atoms): 2,405 s on 32 vCPUs (AMD EPYC).", "a crystal's single points in VASP, in r²SCAN+rVV10, r²SCAN, PBEsol and the LDA, with Bader's charges by critic2 (12 atoms): 230 s on 8 vCPUs (AMD EPYC).", "a crystal's one-shot HSE06 single point in VASP, after one in r²SCAN+rVV10, 3 runs (12 atoms): 151 to 210 s each on 8 vCPUs (AMD EPYC).", "a crystal's HSE06 single point in VASP, after one in r²SCAN+rVV10 (12 atoms): 619 s on 16 vCPUs (Intel Xeon).", "a crystal's single points in VASP, in r²SCAN+rVV10, r²SCAN, PBEsol and the LDA, with Bader's charges by critic2, 2 runs (12 atoms): 261 to 322 s each on 16 vCPUs (AMD EPYC).", "a crystal's HSE06 single point in VASP, after one in r²SCAN+rVV10, 2 runs (12 atoms): 861 to 929 s each on 32 vCPUs (AMD EPYC)."]}